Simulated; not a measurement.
{"formula": "Ba(PF6)F", "space_group": "P-1", "property": "point defect", "of": {"defect": "O on F's site", "site": ["F", "2i", 0.3951, 0.6865, 0.2478]}, "method": {"name": "DD-RSH-CAM supercell at one k-point, with the atoms held where r²SCAN left them after a search in PBEsol, and corrected for its size", "program": "VASP 6.6.1, with our DFT code for the band gap and the permittivities, and pydefect 0.10.1 for the correction", "known_error": "Four deep acceptors' levels were 0.4 to 1.2 eV deeper than measured."}, "notes": ["Only the nearest neighbours are listed, so longer bonds may be left out.", "The remaining notes are on the crystal's structure and ground state.", "The gap of a halide in r²SCAN is typically 25 to 35% too narrow, by our tests."], "caution": "Some of these results are doubtful; see the notes after them.", "structure": {"cell": {"a": 4.705, "b": 7.306, "c": 7.516, "alpha": 106.23, "beta": 102.12, "gamma": 90.3}, "sites": [["Ba", "2i", 0.1691, 0.3317, 0.2772], ["P", "2i", 0.3576, 0.1907, 0.7951], ["F", "2i", 0.1096, 0.0691, 0.8459], ["F", "2i", 0.1492, 0.1808, 0.5941], ["F", "2i", 0.2149, 0.386, 0.8942], ["F", "2i", 0.2837, 0.5905, 0.5946], ["F", "2i", 0.3951, 0.6865, 0.2478], ["F", "2i", 0.4367, 0.7954, 0.9973], ["F", "2i", 0.5048, 0.0045, 0.2964]], "relaxed_in": "r²SCAN", "starting_structure": "a guess, made by putting other elements into another crystal's structure, and relaxing or resizing it with learned potentials"}, "values": {"host_band_gap_eV": 12.8, "stable_charges": [1, 0, -1], "transition_levels": [{"charges": "+1/0", "above_valence_band_eV": 3.85, "below_conduction_band_eV": 8.95}, {"charges": "0/-1", "above_valence_band_eV": 6.03, "below_conduction_band_eV": 6.77}]}, "ground_state": {"method": "r²SCAN", "program": "our DFT code", "energy_above_hull_meV_per_atom": 0, "magnetic_order": "none"}, "notes_on_the_results": {"notes": ["Charges from +1 to −1 were calculated, in a supercell of 90 atoms whose images lie 10.7 Å apart. There, at one mean-value k-point, away from Γ, VASP relaxed twelve defect structures with PBEsol, and then, with r²SCAN, the best at each charge that the defect held. A relaxation stops, often at its first step in the second functional, once it is predicted to gain under 4 meV more in the first or 8 meV in the second, and that gain is counted. One that runs out of steps may have up to 50 meV left. The size correction (after Kumagai and Oba) uses a static permittivity of 6.5 to 7.9 by axis. Of three sites it is on the one that is lowest at a charge of −1, by 0.04 and 2.15 eV in PBEsol. Its other charges were started only there, and on another site its levels may differ. Of the seven sites that F has, only three were calculated.", "VASP then ran DD-RSH-CAM on three of the defect's structures and on the perfect cell, with the atoms held. Those are the states that were stable in r²SCAN or might become so, and the hybrid hasn't tested any other charge. The valence-band top is the perfect cell's highest level, moved by r²SCAN's step from its k-point to the true top, and the gap of 12.8 eV is DD-RSH-CAM's by our DFT code. DD-RSH-CAM's share of exact exchange falls from 100% at short range to 48% at long range, which is the inverse of the crystal's electronic permittivity, and is half way between at 0.3 Å.", "As the Fermi level rises through the gap, the defect's charge goes from +1 to 0, then −1. (+1/0) lies 3.85 eV above the valence-band top and 8.95 eV below the conduction-band bottom. (0/−1) lies 6.03 eV above the valence-band top and 6.77 eV below the conduction-band bottom.", "Counting from the valence-band top, the study from r²SCAN's energies, in HSE06's gap of 8.7 eV, has (+1/0) at 1.38 eV; (0/−1) at 3.00 eV. That puts (+1/0) 7.31 eV and (0/−1) 5.69 eV below HSE06's conduction-band bottom.", "At a charge of −1, it has 1 P at 1.52 Å, where F had 1 P at 1.60 Å, and lies 0.4 Å off the site. At a charge of 0, with one unpaired electron and 89% of the atoms' spin on one O, it has 1 P at 1.64 Å, where F had 1 P at 1.60 Å, and lies 0.3 Å off the site. At a charge of +1, it has 1 F at 1.47 Å and 1 P at 1.75 Å, where F had 1 P at 1.60 Å, and lies 0.5 Å off the site, and one F atom has moved 1.0 Å towards the defect's site.", "At a charge of +1, DD-RSH-CAM leaves a force of 2.2 eV/Å, net of any in the perfect cell, on an atom, so that state might gain up to some tenths of an eV by relaxing.", "In the study in r²SCAN, the last hole at a charge of +1 is bound hardly more deeply, if at all, than one that traps itself in the perfect crystal, which gains 1.88 eV with its self-interaction avoided. So it may belong or pass to the host, and that charge may not be stable. In our tests on seven alkali halides, DD-RSH-CAM's gap was within 0.45 eV of the measured one in five, and 0.8 and 1.3 eV too wide in the two fluorides. So this gap may be too wide, and levels may lie nearer one edge or both than is given."]}, "run_times": {"this_property": ["Our DFT code, r²SCAN DFPT permittivity and Born charges with their ground state (18 atoms, 45 k-points, further k-points of its own for the field's response): 12 s on 16 vCPUs (AMD EPYC).", "Our DFT code, RPA@r²SCAN dielectric matrix at one q-point with its ground state (18 atoms, 2 k-points, 1,009 empty bands, 150 eV screening cutoff): 23 s on 16 vCPUs (Intel Xeon).", "Our DFT code, DD-RSH-CAM single point (18 atoms, 24 k-points): 77 s on 16 vCPUs (Intel Xeon).", "Our DFT code, r²SCAN single point (18 atoms, 45 k-points): 16 s on 4 vCPUs (Intel Xeon).", "Our DFT code, HSE06 single point (18 atoms, 24 k-points): 69 s on 16 vCPUs (Intel Xeon).", "Our DFT code, r²SCAN single point with band energies (18 atoms, 96 k-points, bands at 4 k-points): 17 s on 16 vCPUs (Intel Xeon).", "Our DFT code, r²SCAN DFPT Γ-point phonons, permittivity and Born charges with their ground state (18 atoms, 45 k-points, further k-points of its own for the field's response): 32 s on 16 vCPUs (AMD EPYC).", "pydefect, finite-size charge corrections, 13 runs: 2 to 3 s each on 4 vCPUs, summing to 32 s.", "Its runs, timed or not, include those on the perfect crystal, and the semilocal search for the defect's structures."]}}